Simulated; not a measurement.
{"formula": "RbLu2CuSeS3", "space_group": "Cmcm", "property": "band gap", "method": {"name": "HSE06, without phonons or spin–orbit coupling, but for the values that name the coupling", "program": "dft", "known_error": "In our tests on 80 compounds of Cu or Ag, HSE06 missed the measured gap by 0.35 eV on average, and was usually too narrow."}, "notes": ["Coordinates of k are in the reciprocal axes of the conventional cell."], "structure": {"cell": {"a": 3.948, "b": 13.608, "c": 13.747}, "sites": [["Rb", "4c", 0, 0.1176, 0.25], ["Lu", "8f", 0, 0.3663, 0.0586], ["Cu", "4c", 0, 0.8306, 0.25], ["Se", "4c", 0, 0.4318, 0.25], ["S", "4a", 0, 0, 0], ["S", "8f", 0, 0.2567, 0.6052]], "relaxed_in": "r²SCAN", "starting_structure": "a calculated one from the Open Quantum Materials Database"}, "values": {"band_gap_eV": 1.82, "gap_type": "indirect", "valence_top_at": "Γ", "conduction_bottom_at": "zone-boundary point k = (0, 1, 0)", "least_direct_gap_eV": 1.95, "least_direct_gap_at": "zone-boundary point k = (0, 1, 0)", "band_gap_with_spin_orbit_eV": 1.81}, "ground_state": {"method": "r²SCAN", "program": "dft", "energy_above_hull_meV_per_atom": 9, "band_gap_eV": 1.14, "magnetic_order": "none"}, "notes_on_the_results": {"notes": ["The gap with spin–orbit coupling is HSE06's, less the 0.01 eV that the coupling takes from the gap in r²SCAN on this structure."]}, "run_times": {"this_property": ["HSE06 single point with band energies (16 atoms, 40 k-points, bands at 2 k-points): 50 s on 16 vCPUs (Intel Xeon).", "r²SCAN+SOC single point with band energies (16 atoms, 24 k-points, with a search for the band edges over many further k-points): 15 s on 16 vCPUs (AMD EPYC).", "Together these used 17 vCPU-minutes.", "Of these, the runs added for a study of the band edges with spin–orbit coupling (methods run: r²SCAN+SOC) used 4.0 vCPU-minutes.", "A calculation may also rest on runs that weren't added for it."]}}